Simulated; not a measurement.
{"formula": "Hg3As2Br2", "space_group": "P-1", "property": "effective masses", "method": {"name": "r²SCAN+rVV10 without spin–orbit coupling or phonons, as the bare bands' conductivity masses, averaged over each edge's carriers at 300 K", "program": "The DFT code and BoltzTraP2 26.3.1", "known_error": "In our tests against HSE06 with spin–orbit coupling, r²SCAN's mean masses were 8% off for the electrons of 12 semiconductors and 13% off for the holes of nine, which were mostly too light."}, "notes": ["A carrier's mass is the harmonic mean over directions.", "The distance to the next band is the least at one k-point, among the states within 0.1 eV of the edge.", "Coordinates of k are in the reciprocal axes of the conventional cell.", "The remaining notes are on the crystal's structure and ground state.", "Without spin–orbit coupling, a narrow gap in r²SCAN+rVV10 of a compound of Sb, Te, Hg or Tl can be too wide as well as too narrow."], "caution": "The crystal's structure or ground state is in some doubt; see the notes after the results.", "values": {"electron_mass_mₑ": 0.36, "electron_masses_by_direction_mₑ": {"at 10° from [111]": 0.15, "at 28° from [10−1]": 0.88, "at 13° from b": 1.5}, "electron_density_of_states_mass_mₑ": 0.56, "effective_density_of_conduction_states_at_300_K_per_cm3": 1.1e+19, "conduction_bottom_at": "zone-boundary point k = (0.5, 0, 0.5)", "distance_to_the_next_conduction_band_eV": 0.88, "hole_mass_mₑ": 0.51, "hole_masses_by_direction_mₑ": {"at 12° from b": 0.26, "at 12° from the normal to the bc plane": 0.58, "at 6° from the normal to the ab plane": 2.6}, "hole_density_of_states_mass_mₑ": 1.1, "effective_density_of_valence_states_at_300_K_per_cm3": 3e+19, "valence_top_at": "near k = (0.14, 0.42, −0.13)", "distance_to_the_next_valence_band_eV": 1.3}, "structure": {"cell": {"a": 4.299, "b": 6.108, "c": 8.595, "alpha": 121.47, "beta": 86.99, "gamma": 92.7}, "sites": [["Hg", "1a", 0, 0, 0], ["Hg", "2i", 0.2033, 0.6496, 0.3551], ["As", "2i", 0.1691, 0.5461, -0.0997], ["Br", "2i", 0.5123, 0.8619, 0.6519]], "relaxed_in": "r²SCAN+rVV10", "starting_structure": "a calculated one from the Alexandria database"}, "ground_state": {"method": "r²SCAN+rVV10", "program": "dft", "energy_above_hull_meV_per_atom": 26, "magnetic_order": "none"}, "notes_on_the_results": {"notes": ["The remaining notes are on the crystal's structure and ground state.", "The crystal's relaxation moved far from the starting structure."]}, "run_times": {"this_property": ["r²SCAN+rVV10 single point with band energies, 5 runs (7 atoms, 60 k-points): from 6 s (bands at 320 k-points) to 12 s (bands at 269 k-points) on 16 vCPUs, summing to 49 s.", "r²SCAN+rVV10 single point with band energies (7 atoms, 60 k-points, bands at 1 k-point): 9 s on 4 vCPUs (Intel Xeon).", "BoltzTraP2, band interpolation and Boltzmann transport (7 atoms, 2 bands, 659 irreducible k-points): 9 s on 4 vCPUs (AMD EPYC).", "Together these used 14 vCPU-minutes."]}}